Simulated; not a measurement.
{"formula": "Ca2Pb", "space_group": "Pnma", "property": "point defect", "of": {"defect": "Pb vacancy"}, "method": {"name": "HSE06 supercell at one k-point, with the atoms held where r²SCAN left them after a search in PBEsol, and corrected for its size", "program": "VASP 6.6.1, with our DFT code for the band gap and the permittivities, our DFT code for the step to the valence-band top, and pydefect 0.10.1 for the correction", "known_error": "This sort of defect wasn't checked systematically, but donors' levels deeper than 0.1 eV were 0.3 eV from measured ones on average, and anion vacancies' 0.5 eV. Any check of this hybrid's levels against measurement, here or in the notes, used r²SCAN's step from the supercell's highest filled level to the valence-band top. None was repeated with the hybrid's own step, which is used here. That step is calculated in our DFT code, and is taken to be the same in VASP."}, "notes": ["Each charge's spin was chosen at a k-point that splits degenerate levels, and in PBEsol unless another came close there, so a higher one may be the true one.", "The remaining notes are on the crystal's structure and ground state.", "The ground state's two gaps alone don't show whether spin–orbit coupling has inverted the bands.", "Without spin–orbit coupling, the gap in r²SCAN of a compound of Pb, Bi or Po can be far wider than the real one, as it is in PbTe and Bi₂Te₃.", "With spin–orbit coupling a gap in r²SCAN is usually too narrow, unless the bands are inverted, so it needn't be nearer the real one than the gap without."], "caution": "Some of these results are doubtful; see the notes after them.", "structure": {"cell": {"a": 7.991, "b": 5.111, "c": 9.581}, "sites": [["Ca", "4c", 0.021, 0.25, 0.184], ["Ca", "4c", 0.1575, 0.25, 0.5717], ["Pb", "4c", 0.2507, 0.25, 0.8928]], "relaxed_in": "r²SCAN", "starting_structure": "a calculated one from the Materials Project"}, "values": {"host_band_gap_eV": 0.36, "stable_charges": [2, 1, 0], "transition_levels": [{"charges": "+2/+1", "above_valence_band_eV": 0.0, "below_conduction_band_eV": 0.36}, {"charges": "+1/0", "above_valence_band_eV": 0.24, "below_conduction_band_eV": 0.12}]}, "ground_state": {"method": "r²SCAN", "program": "our DFT code", "energy_above_hull_meV_per_atom": 0, "magnetic_order": "none"}, "notes_on_the_results": {"notes": ["Charges from +2 to −2 were calculated, in a supercell of 48 atoms whose images lie 12.5 Å apart. There, at one mean-value k-point, away from Γ, VASP relaxed twelve defect structures with PBEsol, and then, with r²SCAN, the best at each charge that the defect held. A relaxation stops, often at its first step in the second functional, once it is predicted to gain under 4 meV more in the first or 8 meV in the second, and that gain is counted. One that runs out of steps may have up to 50 meV left. The size correction (after Kumagai and Oba) uses a static permittivity of 23 to 28 by axis, from our DFT code's perturbation theory with r²SCAN. That functional gives this crystal a direct gap of only 0.31 eV, so the permittivity is a rough one, from a coarse k-mesh that avoids the points of high symmetry.", "VASP then ran HSE06 on three of the defect's structures and on the perfect cell, with the atoms held. Those are the states that were stable in r²SCAN or might become so, and the hybrid hasn't tested any other charge. The valence-band top is the perfect cell's highest level, moved by HSE06's own step from its k-point to the true top, and the gap of 0.4 eV is HSE06's by our DFT code. These values leave out spin–orbit coupling, which narrows the ground state's gap by 0.12 eV. The step from the perfect cell's highest filled level to the valence-band top is 0.23 eV, by two HSE06 runs in our DFT code on r²SCAN's structures: the perfect supercell at its one k-point, and the crystal's own cell on a k-mesh. Having only one k-point shifts that level, usually downwards through the exact exchange, and counting the step from it cancels that error.", "As the Fermi level rises through the gap, the defect's charge goes from +2 to +1, then 0. (+2/+1) lies 0.00 eV above the valence-band top and 0.36 eV below the conduction-band bottom. (+1/0) lies 0.24 eV above the valence-band top and 0.12 eV below the conduction-band bottom. No negative state was found to be stable in the gap.", "Counting from the valence-band top, the study from r²SCAN's energies, in the same gap, has (+1/0) at 0.21 eV.", "At a charge of 0, with two unpaired electrons and 61% of the atoms' spin on seven Ca, its 9 nearest Ca (at first 3.16 to 3.72 Å away) move by up to 0.2 Å outwards and 0.4 Å inwards. At a charge of +1, with one unpaired electron and 63% of the atoms' spin on seven Ca, its 9 nearest Ca (at first 3.16 to 3.72 Å away) move by up to 0.2 Å outwards and 0.2 Å inwards. At a charge of +2, its 9 nearest Ca (at first 3.16 to 3.72 Å away) move by up to 0.2 Å outwards and 0.2 Å inwards.", "That near the valence-band top, and at so high a charge, (+2/+1) may not lie in the gap at all, given the error of the correction for the cell's size."]}, "run_times": {"this_property": ["Our DFT code, r²SCAN single point (12 atoms, 24 k-points): 11 s on 4 vCPUs (AMD EPYC).", "Our DFT code, HSE06 single point with band energies (12 atoms, 54 k-points, bands at 3 k-points): 3.8 min on 16 vCPUs (AMD EPYC).", "Our DFT code, r²SCAN single point with band energies (12 atoms, 54 k-points, bands at 4 k-points): 16 s on 4 vCPUs (AMD EPYC).", "Our DFT code, r²SCAN DFPT permittivity and Born charges with their ground state (12 atoms, 45 k-points): 4.2 min on 16 vCPUs (AMD EPYC).", "Our DFT code, r²SCAN DFPT Γ-point phonons with their ground state (12 atoms, 45 k-points): 14 min on 16 vCPUs (AMD EPYC).", "pydefect, finite-size charge corrections, 14 runs: 2 to 3 s each on 4 vCPUs (AMD EPYC), summing to 34 s.", "Our DFT code, HSE06 single point of the perfect supercell for the step to the valence-band top (48 atoms, 1 k-point): 35 s on 16 vCPUs (Intel Xeon).", "Our DFT code, HSE06 single point with band edges for the step to the valence-band top (12 atoms, 60 k-points): 30 s on 16 vCPUs (Intel Xeon).", "Its runs, timed or not, include those on the perfect crystal, and the semilocal search for the defect's structures."]}}